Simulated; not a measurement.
{"formula": "KCON5", "space_group": "P2_1/c", "property": "effective masses", "method": {"name": "r²SCAN without spin–orbit coupling or phonons, as the bare bands' conductivity masses, averaged over each edge's carriers at 300 K", "program": "The DFT code and BoltzTraP2 26.3.1"}, "notes": ["A carrier's mass is the harmonic mean over directions.", "The distance to the next band is the least at one k-point, among the states within 0.1 eV of the edge.", "Coordinates of k are in the reciprocal axes of the conventional cell.", "The remaining notes are on the crystal's structure and ground state.", "The gap in r²SCAN is typically 20 to 30% too narrow, by our tests."], "caution": "Some of these results are doubtful; see the notes after them.", "structure": {"cell": {"a": 4.175, "b": 12.656, "c": 7.983, "beta": 94.68}, "sites": [["K", "4e", 0.1027, 0.2334, 0.4685], ["C", "4e", 0.2993, 0.5053, 0.66], ["O", "4e", 0.4424, 0.6789, 0.7565], ["N", "4e", 0.0639, 0.5376, 0.5445], ["N", "4e", 0.3077, 0.0262, 0.6455], ["N", "4e", 0.3504, 0.5753, 0.1792], ["N", "4e", 0.4118, 0.0908, 0.2024], ["N", "4e", 0.4718, 0.578, 0.7554]], "relaxed_in": "r²SCAN", "starting_structure": "a calculated one from the Materials Cloud three-dimensional crystals database, as copied in the data set Massive Atomic Diversity"}, "values": {"electron_mass_mₑ": 8.1, "electron_masses_by_direction_mₑ": {"normal to the bc plane": 3.3, "along c": 28, "along b": 31}, "electron_density_of_states_mass_mₑ": 9.6, "effective_density_of_conduction_states_at_300_K_per_cm3": 7.4e+20, "conduction_bottom_at": "zone-boundary point k = (0.5, 0, 0)", "distance_to_the_next_conduction_band_eV": 0.0, "hole_mass_mₑ": 13, "hole_masses_by_direction_mₑ": {"along b": 8.4, "at 22° from the normal to the bc plane": 11, "at 5° from [10−1]": 40}, "hole_density_of_states_mass_mₑ": 16, "effective_density_of_valence_states_at_300_K_per_cm3": 1.6e+21, "valence_top_at": "zone-boundary point k = (0.5, 0, 0)", "distance_to_the_next_valence_band_eV": 0.0}, "ground_state": {"method": "r²SCAN", "program": "dft", "energy_above_hull_meV_per_atom": 569, "magnetic_order": "none"}, "notes_on_the_results": {"on_the_method": {"known_error": "We have no test on bands as narrow as its electrons' and holes', whose masses depend strongly on the functional, and whose real carriers often hop as small polarons."}}, "run_times": {"this_property": ["r²SCAN single point with band energies, 5 runs (32 atoms, 24 k-points): from 21 s (bands at 52 k-points) to 57 s (bands at 276 k-points) on 16 vCPUs (Intel Xeon), summing to 3.3 min.", "r²SCAN single point with band energies (32 atoms, 24 k-points, bands at 2 k-points): 30 s on 4 vCPUs (Intel Xeon).", "BoltzTraP2, band interpolation and Boltzmann transport (32 atoms, 6 bands, 449 irreducible k-points): 6 s on 4 vCPUs (AMD EPYC).", "Together these used 56 vCPU-minutes."]}}